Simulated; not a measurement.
{"formula": "KBiCu2F8", "space_group": "I422", "property": "effective masses", "method": {"name": "r²SCAN without spin–orbit coupling or phonons, as the bare bands' conductivity masses, averaged over each edge's carriers at 300 K", "program": "The DFT code and BoltzTraP2 26.3.1"}, "notes": ["A carrier's mass is the harmonic mean over directions.", "The distance to the next band is the least at one k-point, among the states within 0.1 eV of the edge.", "Spin–orbit coupling on its heavy atoms can change the masses markedly.", "Spin–orbit coupling splits a degenerate valence top, and can make the holes' density-of-states mass lighter.", "The moments are held in their order, which a real crystal may have lost at 300 K. Another order, even of nearly the same energy, can halve or double a heavy mass.", "Values are capped at 50 mₑ. A heavier mass is only rough, and the interpolation's noise can make it far too light.", "The remaining notes are on the crystal's structure and ground state.", "r²SCAN can choose the wrong magnetic order, or give one to a crystal that really has none."], "caution": "Some of these results are doubtful; see the notes after them.", "structure": {"cell": {"a": 5.702, "c": 10.46}, "sites": [["K", "2a", 0, 0, 0], ["Bi", "2b", 0, 0, 0.5], ["Cu", "4d", 0, 0.5, 0.25], ["F", "16k", 0.1483, 0.3112, 0.6255]], "relaxed_in": "r²SCAN", "starting_structure": "a calculated one, made by putting other elements into a structure from the Materials Project or the Crystallography Open Database and relaxing it with the learned potential PET-OMat"}, "values": {"electron_mass_mₑ": 13, "electron_masses_by_direction_mₑ": {"in the ab plane": 9.6, "along c": "over 50"}, "electron_density_of_states_mass_mₑ": 12, "effective_density_of_conduction_states_at_300_K_per_cm3": 1.1e+21, "distance_to_the_next_conduction_band_of_its_spin_eV": 0.0, "hole_mass_mₑ": 8.9, "hole_masses_by_direction_mₑ": {"in the ab plane": 6.2, "along c": "over 50"}, "hole_density_of_states_mass_mₑ": 10, "effective_density_of_valence_states_at_300_K_per_cm3": 8.5e+20, "distance_to_the_next_valence_band_of_its_spin_eV": 0.0}, "ground_state": {"method": "r²SCAN", "program": "dft", "energy_above_hull_meV_per_atom": 15, "magnetic_order": "antiferromagnetic"}, "notes_on_the_results": {"notes": ["Electrons: 9.63 mₑ in the ab plane and 52 along c, with a harmonic mean of 13.2. Their density-of-states mass, with all bands and valleys, is 12.2 mₑ. Two bands of one spin meet at the edge, to within 5 meV.", "Holes: 6.17 mₑ in the ab plane and 71 along c, with a harmonic mean of 8.87. Their density-of-states mass, with all bands and valleys, is 10.5 mₑ. Two bands of one spin meet at the edge, to within 5 meV.", "The gap of these bands, 2.25 eV, is well under HSE06's, 4.80, but HSE06 can overstate the gaps of such compounds, so either may be the nearer.", "The magnetic cell is twice as large as the crystal's primitive cell. That folds the bands, so the next band can be the same one, brought from another wavevector.", "The remaining notes are on the crystal's structure and ground state.", "Without a U, the gap in r²SCAN of a compound with moments on an open d shell can be several times too narrow."], "on_the_method": {"known_error": "We have no test on magnets or on bands as narrow as its electrons' and holes', whose masses depend strongly on the functional, and whose real carriers often hop as small polarons."}}, "run_times": {"this_property": ["r²SCAN single point with band energies, 5 runs (24 atoms, 128 k-points, spin-polarised): from 22 s (bands at 1 k-point) to 4.6 min (bands at 320 k-points) on 16 vCPUs (Intel Xeon), summing to 12 min.", "BoltzTraP2, band interpolation and Boltzmann transport (24 atoms, 20 bands, 105 irreducible k-points): 4 s on 4 vCPUs (AMD EPYC).", "Together these used 3.1 vCPU-hours."]}}